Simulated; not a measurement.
{"formula": "CaFeO3", "space_group": "Pnma", "property": "phonon-limited electrical resistivity", "method": {"name": "Harmonic phonons and their coupling to each spin's electrons by linear response in PBEsol, without spin–orbit coupling, and then the Boltzmann equation with the spins held in the ground state's order, whose result our own script scales to the converged plasma energies", "program": "dft", "known_error": "It leaves out magnons and disorder of the spins, and in our tests it gave 0.24 to 0.79 times the measured resistivities of seven magnets that are ordered at 300 K, and Fe's current a polarisation of 21%, against 77% measured in a film (arXiv:2412.20531)."}, "notes": ["The mesh of phonons stands for a supercell 13 Å wide.", "The resistivity that is given without an axis is the inverse of the conductivity's mean over directions, any mean free path is a mean too, and each plasma energy a root mean square.", "The current is shared between the spins by Ziman's formula, as if only phonons scattered, and no collision flipped a spin.", "Magnons and disorder of the spins are left out. They add to the resistivity and mix the two spins' currents, the more so the nearer the ordering temperature is, which isn't calculated here.", "A magnet's phonons are interpolated plainly, with no correction from the mesh for the Fermi surface, which can put λ a fifth or more off.", "These numbers are for spins that are held in order, which can itself make directions differ. If the real crystal orders only below 300 K, or not at all, then at 300 K its current isn't polarised, and any disordered moments may scatter more than the phonons do.", "It's in PBEsol since we don't run r²SCAN's linear response on magnets.", "The remaining notes are on the crystal's structure and ground state.", "The measured crystal that matches it was made under high pressure, and may be only metastable at normal pressure.", "A non-collinear magnetic order, of which none was calculated, may be lower.", "Without a U, r²SCAN can turn an insulating oxide or halide with moments into a metal.", "r²SCAN can give a metal moments that are too large, or that the real one lacks, and can choose the wrong order."], "caution": "Some of these results are doubtful; see the notes after them.", "structure": {"cell": {"a": 5.323, "b": 7.482, "c": 5.287}, "sites": [["Ca", "4c", 0.0361, 0.25, 0.4933], ["Fe", "4a", 0, 0, 0], ["O", "4c", 0.4895, 0.25, 0.564], ["O", "8d", 0.2153, 0.5335, 0.7152]], "relaxed_in": "r²SCAN", "starting_structure": "a measured one from the Crystallography Open Database"}, "values": {"resistivity_300K_microohm_cm": 33, "resistivity_by_axis_300K_microohm_cm": {"a": 33, "b": 32, "c": 34}, "current_weighted_mean_free_path_300K_nm": 5.0, "currents_spin_polarisation_towards_the_majority_percent": -33, "largest_size_of_that_polarisation_along_any_direction_percent": 35, "carriers_by_spin": {"majority": {"plasma_energy_eV": 3.1, "states_at_fermi_level_per_eV_per_atom": 0.12, "electron_phonon_coupling_lambda": 0.7, "transport_electron_phonon_coupling": 1.01}, "minority": {"plasma_energy_eV": 2.6, "states_at_fermi_level_per_eV_per_atom": 0.18, "electron_phonon_coupling_lambda": 0.29, "transport_electron_phonon_coupling": 0.35}}}, "ground_state": {"method": "r²SCAN", "program": "dft", "energy_above_hull_meV_per_atom": 0, "magnetic_order": "ferromagnetic", "kind_of_order_is_decided_in_this_method": false}, "notes_on_the_results": {"notes": ["The values aren't for the structure given, but for the one to which it relaxes again in PBEsol, where its volume is 3.3% smaller. The moments within its atoms' spheres are 19% below the ground state's, and its net moment is 3.19 μB per formula unit, against the ground state's 3.88.", "Any mean free path isn't scaled to the converged plasma energies, and its convergence wasn't checked. With an eighth of the points on the mesh for the Fermi surface, the resistivity differs by up to 3%. For any spin that carries much of the current, the full mesh's density of states is within 3% of the converged one. The phonons' own mesh wasn't refined. At q = (0, 0.5, 0), q = (0, 0.5, 0.5), q = (0.5, 0.5, 0) and q = (0.5, 0.5, 0.5) in the reciprocal axes of the cell that is given, where a distortion would double the primitive cell, the phonons are merely interpolated, so an instability there could be missed.", "The remaining notes are on the crystal's structure and ground state.", "Learned potentials relaxed some other structures of this formula and put them higher, and DFT didn't calculate them, so one may still be lower.", "The magnetic order is undecided, since the lowest states are too close to rank with confidence."]}, "run_times": {"this_property": ["PBEsol single point, 2 runs (20 atoms, spin-polarised): 7 s (54 k-points) and 66 s (420 k-points) on 4 vCPUs.", "PBEsol relaxation (20 atoms, 200 k-points, spin-polarised, 7 steps): 4 s on one H100 GPU.", "PBEsol DFPT electron–phonon coupling with its ground state and Boltzmann resistivity (20 atoms, 216 k-points, 8-point q-mesh, 4,096-point fine k- and q-mesh, spin-polarised): 2.2 h on 60 vCPUs (Intel Xeon).", "Together these used 131 vCPU-hours and 4 s of an H100."]}}